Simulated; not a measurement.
{"formula": "Sc5As4S", "space_group": "I4/m", "property": "electric field gradients and quadrupole couplings", "method": {"name": "r²SCAN", "program": "our DFT code", "known_error": "In our tests on 74 crystals, 83 quadrupole couplings of various elements lay typically 10% from the measured ones, and within 25% four times in five, though small ones can be far off."}, "notes": ["The gradients are for atoms at rest. Vzz is the tensor's principal value of largest size. A coupling is the size of eQVzz/h, for the isotope's tabulated quadrupole moment Q (Stone, IAEA, INDC(NDS)-0833, 2021). A site's number counts its element's sites in the structure's order."], "caution": "Some of these results are doubtful; see the notes after them.", "values": {"sites": {"Sc1": {"Vzz_1e21_V_per_m2": 3.22, "asymmetry": 0.0, "isotope": "45Sc", "quadrupole_coupling_size_MHz": 17.1, "highest_NQR_line_MHz": 3.67}, "Sc2": {"Vzz_1e21_V_per_m2": 1.4, "asymmetry": 0.06, "isotope": "45Sc", "quadrupole_coupling_size_MHz": 7.47, "highest_NQR_line_MHz": 1.6}, "As": {"Vzz_1e21_V_per_m2": -0.51, "asymmetry": 0.1, "Vzz_axis": "at right angles to c (towards a neighbouring Sc)", "isotope": "75As", "quadrupole_coupling_size_MHz": 3.85, "highest_NQR_line_MHz": 1.93}, "S": {"Vzz_1e21_V_per_m2": 0.15, "asymmetry": 0.0, "isotope": "33S", "quadrupole_coupling_size_MHz": 0.254, "highest_NQR_line_MHz": 0.127}}}, "structure": {"cell": {"a": 8.578, "c": 5.427}, "sites": [["Sc", "2a", 0, 0, 0], ["Sc", "8h", 0.2005, 0.3994, 0], ["As", "8h", 0.0994, 0.7008, 0], ["S", "2b", 0, 0, 0.5]], "relaxed_in": "r²SCAN", "starting_structure": "a guess, made by putting other elements into another crystal's structure, and relaxing or resizing it with learned potentials"}, "ground_state": {"method": "r²SCAN", "program": "our DFT code", "energy_above_hull_meV_per_atom": 0, "magnetic_order": "none"}, "notes_on_the_results": {"notes": ["Among the atoms of As, Vzz lies along 2 different directions.", "By Löwdin's projections, As's p orbital along the axis of Vzz holds 1.39 electrons, and the two across it 1.39 each on average. These counts move charge from anions to cations, so they compare only between sites with like neighbours, and to about 0.03 electron. In our tests an imbalance of under 0.2 electron followed the gradient poorly.", "At Sc1, Sc2 and S, a coarser mesh of k-points may change the gradient by up to a quarter, or by 0.04 × 10²¹ V/m² where it is small.", "The remaining notes are on the crystal's structure and ground state.", "An estimate puts this formula's other structure higher. It rests on a stored DFT result in ABINIT's r²SCAN, shifted by a fit to the scale of our DFT code's r²SCAN. Only the shift depends on a structure that a learned potential relaxed."]}, "run_times": {"this_property": ["Our DFT code, r²SCAN single point with electric field gradients, 2 runs (10 atoms): 12 s (1,215 k-points) and 19 s (2,048 k-points) on 16 vCPUs (AMD EPYC).", "Our DFT code, r²SCAN single point (10 atoms, 500 k-points): 18 s on 4 vCPUs (AMD EPYC).", "Together these used 9.5 vCPU-minutes."]}}